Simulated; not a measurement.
{"formula": "BaGe2", "space_group": "I4_1/amd", "property": "relaxed structure and ground state", "method": {"name": "RPBE", "program": "dft", "in_general": "The crystal is relaxed with density functional theory in a plane-wave PAW code, using RPBE, a GGA functional, with spin. DFT starts from a learned potential's guess (PET-MAD or PET-OMat) where that lies near the starting structure, and from the starting structure too where the guess goes far. A few collinear magnetic orders are tried wherever a moment survives, and the relaxation keeps the starting symmetry unless such an order lowers it. All this is at 0 K, for perfectly ordered crystals, without zero-point energy, spin–orbit coupling, a Hubbard U or long-range dispersion forces."}, "structure": {"origin_choice": 2, "cell": {"a": 4.88, "c": 15.034}, "sites": [["Ba", "4a", 0, 0.75, 0.125], ["Ge", "8e", 0, 0.25, 0.2917]], "relaxed_in": "RPBE", "starting_structure": "a measured one from the Crystallography Open Database", "before_relaxation": {"space_group": "I4_1/amd", "origin_choice": 2, "cell": {"a": 4.769, "c": 14.737}, "sites": [["Ba", "4a", 0, 0.75, 0.125], ["Ge", "8e", 0, 0.25, 0.2918]]}}, "values": {"volume_Å3_per_atom": 29.83, "density_g_per_cm3": 5.24, "formation_energy_eV_per_atom": -0.488, "band_gap_eV": 0.0, "magnetic_order": "none"}, "measured": ["Measured at an unlisted temperature: a = 4.769 Å and c = 14.737 Å (Zeitschrift für Naturforschung B 35, 397, 1980; COD 7221343). That crystal was made under high pressure. The relaxed volume is 6.8% larger. In the measured cell, the relaxed fractional coordinates put every atom within 0.01 Å of its measured place."], "notes_on_the_results": {"notes": ["Relaxed BaGe₂: space group I4_1/amd, 6 atoms in the primitive cell, 29.83 Å³ per atom, 5.24 g/cm³", "Neighbours: Ba has 12 Ge (4 at 3.50 and 8 at 3.67 Å). Ge has 3 Ge (1 at 2.50 and 2 at 2.74 Å) and 6 Ba (2 at 3.50 and 4 at 3.67 Å).", "Formation energy: −0.488 eV per atom, from bcc Ba (space group Im-3m) and Ge (space group Fd-3m).", "Magnetism: no moments survive from a start with parallel spins.", "Band gap (RPBE): none, so it is a metal. The density of states at the Fermi level, averaged over about 0.1 eV, is 0.43 per eV per atom."]}, "run_times": {"this_calculation": ["RPBE single point, 4 runs (6 atoms): from 5 s (200 k-points, light settings) to 7 s (200 k-points, spin-polarised, light settings) on 4 vCPUs (AMD EPYC), summing to 25 s.", "RPBE relaxation (6 atoms, 243 k-points, 5 steps): 10 s on 4 vCPUs (AMD EPYC).", "RPBE single point with band energies (6 atoms, 243 k-points, bands at 128 k-points): 10 s on 4 vCPUs (AMD EPYC).", "Together these used 3.0 vCPU-minutes."]}}